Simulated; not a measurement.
{"formula": "LiGaSi2O6", "space_group": "C2/c", "property": "lattice thermal conductivity", "of": {"temperature_K": 300}, "method": {"name": "harmonic phonons by finite displacements in r²SCAN", "program": "Our DFT code for the forces and phonopy 4.13 for the interpolation, with our own scripts for the force constants and sums", "known_error": "In our tests of r²SCAN, 11 of 136 crystals with a measured structure had an imaginary mode, and in 7 crystals whose lowest mode was at 20i to 73i cm⁻¹, VASP's lay within 9 cm⁻¹ of it."}, "notes": ["Wavevectors q are in the reciprocal axes of the conventional cell.", "The remaining notes are on the crystal's structure and ground state.", "The gap in r²SCAN is typically 20 to 30% too narrow, by our tests."], "caution": "Some of these results are doubtful; see the notes after them.", "structure": {"cell": {"a": 9.563, "b": 8.594, "c": 5.274, "beta": 110.34}, "sites": [["Li", "4e", 0, 0.243, 0.25], ["Ga", "4e", 0, 0.5987, 0.25], ["Si", "8f", 0.2026, 0.0912, 0.7383], ["O", "8f", 0.114, 0.4159, 0.1444], ["O", "8f", 0.133, 0.2616, 0.6707], ["O", "8f", 0.1432, -0.0034, 0.4537]], "relaxed_in": "r²SCAN", "starting_structure": "a measured one from the Crystallography Open Database"}, "values": {"conductivity_W_per_m_K": null}, "ground_state": {"method": "r²SCAN", "program": "our DFT code", "energy_above_hull_meV_per_atom": 13, "magnetic_order": "none"}, "notes_on_the_results": {"notes": ["No conductivity was calculated, since the Boltzmann equation needs every phonon to be real.", "There are imaginary modes at 1 of the 6 wavevectors that were calculated. The lowest calculated mode is 50i cm⁻¹ at the zone-boundary point q = (1, 0, 0). It has 83% of its kinetic energy on O and 11% on Ga. O moves furthest. So the crystal would distort at 0 K, unless zero-point motion prevents it. Heat can make such a structure stable, which harmonic phonons can't show."]}, "run_times": {"this_property": ["Our DFT code, r²SCAN single point, 33 runs (20 atoms, 64 k-points): 11 to 28 s each on 4 vCPUs (AMD EPYC), summing to 11 min.", "Our DFT code, r²SCAN single point, 106 runs (40 atoms, 32 k-points): 8 to 18 s each on 16 vCPUs (AMD EPYC), summing to 23 min.", "Our DFT code, r²SCAN DFPT permittivity and Born charges with their ground state (20 atoms, 48 k-points, further k-points of its own for the field's response): 15 s on 16 vCPUs (AMD EPYC).", "phonopy, phonon spectrum and thermal properties from given force constants (20 atoms): 8 s on 4 vCPUs (AMD EPYC).", "phonopy, phonon density of states from given force constants (20 atoms): 4 s on 4 vCPUs (AMD EPYC).", "Together these used 6.8 vCPU-hours."]}}